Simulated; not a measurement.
{"formula": "K2PdC2", "space_group": "P-3m1", "property": "band gap under pressure", "method": {"name": "r²SCAN, from cells of slightly less and more volume with the shape and atoms relaxed, at 0 K", "program": "dft", "known_error": "In our tests of r²SCAN on nine mostly stiff crystals without moments, the gap's dE/d ln V was on average 1.0 eV from the measured one and its dE/dP 7 meV per GPa, though a soft crystal's error per GPa can be many times that."}, "notes": ["The remaining notes are on the crystal's structure and ground state.", "In an intermetallic compound, boride, carbide or silicide of a transition metal, the gap in r²SCAN can be too wide as well as too narrow."], "caution": "Some of these results are doubtful; see the notes after them.", "structure": {"cell": {"a": 5.113, "c": 5.26}, "sites": [["K", "2d", "1/3", "2/3", 0.2826], ["Pd", "1a", 0, 0, 0], ["C", "2c", 0, 0, 0.38]], "relaxed_in": "r²SCAN", "starting_structure": "a calculated one from the Materials Project"}, "values": {"gap_slope_with_pressure_meV_per_GPa": 35.4, "gap_slope_with_log_volume_eV": -0.99, "least_direct_gap_slope_with_log_volume_eV": -1.05, "hydrostatic_bulk_modulus_GPa": 28.1}, "ground_state": {"method": "r²SCAN", "program": "dft", "energy_above_hull_meV_per_atom": 0, "band_gap_eV": 1.58, "magnetic_order": "none"}, "notes_on_the_results": {"notes": ["With 2% less and more volume (steps of 0.02 in ln V), and the shape and atoms relaxed, the pressure changes by +0.59 and −0.53 GPa, which is a bulk modulus of 28.1 GPa. Each 1% of volume changes a by 0.47% and c by 0.07%.", "The r²SCAN gap changes by +20 meV when squeezed and by −20 meV when stretched, so dE/d ln V is −0.99 eV and dE/dP is 35.4 meV per GPa.", "The least direct gap changes by +21 meV when squeezed and by −21 meV when stretched, so its dE/d ln V is −1.05 eV and its dE/dP is 37.6 meV per GPa.", "A slope of under 1 eV in the volume is within the method's error, so even its sign is unsure."]}, "run_times": {"this_property": ["r²SCAN relaxation in a fixed cell, 5 runs (5 atoms, 448 k-points): from 9 s (1 step) to 14 s (5 steps) on 4 vCPUs (AMD EPYC), summing to 58 s.", "r²SCAN single point with band energies, 3 runs (5 atoms, 5×5×5 k-mesh, bands at 41 k-points): 6 to 8 s each on 4 vCPUs (AMD EPYC), summing to 21 s.", "Together these used 5.3 vCPU-minutes."]}}